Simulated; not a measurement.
{"formula": "Ca2ThSi8O20", "space_group": "I422", "property": "lattice thermal conductivity", "of": {"temperature_K": 600}, "method": {"name": "the phonons' Boltzmann equation with three-phonon, four-phonon and isotope scattering, and wave-like tunnelling between branches, on forces from r²SCAN", "program": "The DFT code, phono3py 4.13 and FourPhonon 1.3, with our own scripts for the force constants", "known_error": "In our tests near 300 K, some in PBEsol, crystals that were too anharmonic for this method or had imaginary modes came out at 0.3 to 4 times the measured value."}, "notes": ["An element's sites are numbered in the order in which the structure lists them.", "Wavevectors q are in the reciprocal axes of the conventional cell.", "The vibrations are calculated without spin–orbit coupling, which can shift them with such heavy atoms.", "The remaining notes are on the crystal's structure and ground state.", "The gap in r²SCAN is typically 20 to 30% too narrow, by our tests."], "caution": "Some of these results are doubtful; see the notes after them.", "values": {"conductivity_W_per_m_K": null}, "structure": {"cell": {"a": 7.478, "c": 15.041}, "sites": [["Ca", "4c", 0, 0.5, 0], ["Th", "2a", 0, 0, 0], ["Si", "16k", 0.1674, 0.2479, 0.6474], ["O", "8j", 0.2037, 0.7037, 0.25], ["O", "16k", 0.0485, 0.2463, 0.3733], ["O", "16k", 0.106, 0.2569, 0.9193]], "relaxed_in": "r²SCAN", "starting_structure": "a measured one from the Crystallography Open Database"}, "ground_state": {"method": "r²SCAN", "program": "dft", "energy_above_hull_meV_per_atom": 0, "magnetic_order": "none"}, "notes_on_the_results": {"notes": ["The conductivity isn't settled, since the calculation gives its phonons a mean width of 13.4% of their frequencies, which is too wide for the method, whose limit is 8%. That width may be the method's error, since the crystal has stiff bonds, with phonons up to 1297 cm⁻¹, and where such bonds swing, as in a molecular ion, this method can overstate four-phonon scattering. Without four-phonon scattering, whose calculated rates are unsure once they are so high, the mean width would be 5.6%. The fitted force constants give no imaginary phonon.", "The solution itself came to 1.32 W/(m K), as a mean over directions. That and the figures below may be far off, and count as no values. In our tests, crystals that were too anharmonic mostly came out at 0.4 to 0.9 times their measured conductivities, but CuI at 4 times. The force constants were fitted to the forces in 46 randomly displaced supercells, with Born charges found by perturbation theory with r²SCAN.", "By direction, the solution came to 1.31 W/(m K) in the plane of a and b, and 1.34 along c.", "The heat capacity is 2.62 MJ/(m³ K). In displacements as large as classical thermal motion's, the cubic forces are 18% of the harmonic ones. The strongest bonds set that figure, which says little of a loosely held atom. Over all the modes, most of which carry little heat, the phonons' widths are on average 13.4% of their frequencies, and would be 5.6% without four-phonon scattering. Four-phonon collisions make 36% of the scattering of those that carry the heat.", "Half of the heat is carried by phonons below 270 cm⁻¹, and nine tenths below 724, in a spectrum that reaches 1297 and whose widest gap runs from 790 to 975. Half is carried by free paths of over 0.49 nm, in modes that hold 8.8% of the heat capacity. Half is carried by phonons that are faster than 1.9 km/s, and half by those that live longer than 0.29 ps. These medians follow whichever modes still carry the heat, so more scattering can raise them.", "By frequency, in steps of 200 cm⁻¹ from zero, the shares of the heat are 41, 18, 18, 16, 0 and 2%, with 4% above 1200. By branch, counted from the lowest at each wavevector, the first 6 carry 8, 8, 2, 1, 2 and 2%, and the other 87 together 77%.", "These are the 8 modes with the largest shares of the heat on this mesh of 150 wavevectors, each with its number of equivalent wavevectors, its frequency, speed and lifetime, and their joint share: branch 2 at q = (0, 0, 1/3), ×2, 29 cm⁻¹, 4.0 km/s, 4.7 ps, 4.7%; branch 1 at q = (0, 0, 1/3), ×2, 27 cm⁻¹, 3.3 km/s, 4.9 ps, 3.3%; branch 1 at q = (1/5, 0, 1/3), ×8, 40 cm⁻¹, 2.7 km/s, 0.66 ps, 1.3%; branch 2 at q = (1/5, 0, 0), ×4, 32 cm⁻¹, 2.8 km/s, 0.86 ps, 1.1%; branch 7 at q = (3/5, 1/5, 0), ×8, 101 cm⁻¹, 3.0 km/s, 0.62 ps, 1.1%; branch 1 at q = (1/5, 0, 0), ×4, 29 cm⁻¹, 2.3 km/s, 1.2 ps, 1.0%; branch 1 at q = (1/5, 1/5, 1/3), ×8, 50 cm⁻¹, 3.0 km/s, 0.42 ps, 0.9%; branch 66 at q = (2/5, 1/5, 1/3), ×16, 637 cm⁻¹, 2.8 km/s, 0.33 ps, 0.8%. The modes nearest Γ also stand for the longer waves that the mesh misses, so their shares, and those of the lowest frequencies, depend on the mesh. The four-phonon rates are sampled at random, so the lifetime and share of a mode that is scattered mostly that way can be far off.", "It would be 25% higher without four-phonon scattering, the same with one isotope of each element, and the same by relaxation times. Tunnelling between modes gives 76% of it, or 1.0 W/(m K), which is left out of the shares of the heat above. In grains of 100 nm, whose walls scatter every phonon, it is 1.31 W/(m K), or 99% as much. That includes 1.0 W/(m K) of tunnelling, which was calculated again with the walls' scattering added to the modes' widths. Of the heat in those grains, tunnelling aside, half is carried below 275 cm⁻¹ and nine tenths below 725, and the lowest three branches carry 17%. Tunnelling isn't calculated again for the mean values without four-phonon scattering and with one isotope of each element, but is held at 1.0 W/(m K).", "By the fitted force constants, the lowest optical mode at Γ is 61 cm⁻¹, with 80% of its kinetic energy on O (34% on O1 and 28% on O2) and 13% on Th; and the lowest mode of the waves that double the cell, at q = (1/2, 1/2, 0), is 58 cm⁻¹, with 65% of its kinetic energy on O (31% on O1 and 27% on O3), 23% on Ca and 12% on Si. A mode can be low because its atoms are heavy, so these shares needn't show which atom is held most loosely.", "At 600 K its phonons are strongly damped. Heat then also shifts their frequencies, which is left out, and can change the value by a third or more. The widths and the four-phonon share may be too high, and the conductivity too low, since the crystal has stiff bonds, with phonons up to 1297 cm⁻¹, and where such bonds swing, as in a molecular ion, this method can overstate four-phonon scattering.", "A separate calculation of its harmonic spectrum, by frozen waves, found no imaginary mode at its own wavevectors."]}, "run_times": {"this_property": ["Drawing of randomly displaced supercells: 3 s on 4 vCPUs (AMD EPYC).", "r²SCAN single point, 50 runs: from 8 s (124 atoms, 2 k-points) to 32 s (155 atoms, 4 k-points) on 16 vCPUs (AMD EPYC), summing to 14 min.", "r²SCAN DFPT permittivity and Born charges with their ground state (31 atoms, 3×3×3 k-mesh, further k-points of its own for the field's response): 17 s on 16 vCPUs (AMD EPYC).", "phono3py and FourPhonon, phonon Boltzmann transport with three-phonon scattering and randomly sampled four-phonon processes, after a fit of force constants to given forces (31 atoms, 150 three-phonon q-points): 4.2 min on 16 vCPUs (AMD EPYC).", "Together these used 5.0 vCPU-hours."]}}